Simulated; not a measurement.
{"material": "Nb₃Ge on CdZnTe₂(110)", "family": "metallic compounds on III–V and II–VI semiconductors", "design": {"semiconductor": "CdZnTe2", "face": "(110)", "contact": "Nb3Ge"}, "name": "Nb₃Ge on CdZnTe₂(110)", "semiconductor": "CdZnTe2", "semiconductor_face": "(110)", "contact": "Nb3Ge", "contact_structure": "A15", "contact_space_group": "Pm-3n", "spin": "none, so any magnetic order is left out", "terminating_element": null, "segregated_element": null, "method": "Periodic cells of alternating semiconductor and contact, each with two interfaces and its own orientation of the contact, which takes the strain. The learned potential PET-MAD chose each cell's endings and arrangement. Our DFT code then relaxed all but the semiconductor's middle in r²SCAN (with that build's own PAW datasets, at 480 eV). That build's own runs of the bulk crystals set its energies and levels against tables of the crystals' lattices, energies of formation and HSE06 band edges. Those tables and the comparison with measurements were made beforehand, with older builds of our DFT code. A barrier joins r²SCAN's Fermi level to the bulk's HSE06 band edges through the electrostatic potential in that middle, with spin–orbit coupling in the valence edge. It and the interface energy are means of the cell's two interfaces. The interface energy is against the bulk semiconductor and the strained contact, whose strain energy is the learned potential's, at the chemical potentials given, which are in the middle of any range that is left free, and against the pure element for any added atoms. That with no reservoir has each cell at the potentials that favour it least, of those that the two crystals allow with the difference between the two mixed elements held as given. A relaxation has settled once its forces are under 0.12 eV/Å and the next step promises under 0.03 eV, or once they are under 0.35 eV/Å and two steps have gained under 0.03 eV.", "check_against_measurements": {"summary": "This method failed its comparison with measurements on such contacts. Against 47 published barriers of cleanly laid contacts on III–V crystals, nearly all pure metals and two on an antimony-covered face, it was 0.30 eV off (root mean square), and 0.19 eV too low on average. The difference between two contacts on one crystal was 0.22 eV off, which is worse than the 0.17 eV of predicting none, though the difference between two semiconductors under one metal did beat that. These compounds, the ordered alloys and interface energies are unchecked. So these values are this method's, and aren't known to be a real contact's.", "properties": {}}, "notes": ["with one cell, the barrier is that of the arrangement found, and another search could give a different one", "every interface is clean and at 0 K; the search lets the outer 3 to 4 Å of each crystal mix, which for a reactive metal can take up most or all of the contact, as that may be only 11 Å thick", "the search is short and can miss the lowest arrangement, and the barriers have no image lowering or band bending", "the k-mesh is shifted to leave out the zone's centre, so states at a band's very edge aren't sampled; a negative barrier means that the Fermi level lies in the band, and its size is rough", "VASP supplied the band edges' small steps from the k-mesh to the true extrema, and the spin–orbit shift", "the two mixed elements' chemical potentials differ as the energies of formation of CdTe and ZnTe do, or as nearly as the contact allows", "CdZnTe₂ is an ordered crystal, which stands for the alloy with equal parts", "a parent compound's calculated gap is 0.2 to 0.4 eV too narrow, so this crystal's is probably narrower than the real alloy's", "the comparison with measurements above has no II–VI crystal; in a separate one, electron barriers on ZnS, ZnTe and CdTe were nearly 0.4 eV too low"], "electron_barrier_eV": 0.66, "hole_barrier_eV": 0.81, "hse06_band_gap_eV": 1.48, "interface_energy_J_per_m2": 1.05, "interface_energy_with_no_reservoir_J_per_m2": 1.31, "values_are": "means over the cells", "cells_without_a_result": 0, "barrier_standard_error_eV": 0.14, "barrier_standard_error_is": "from the 0.14 eV by which such a contact's cells usually scatter", "chemical_potentials_against_the_elements_eV": {"Cd": -0.56, "Zn": -0.56, "Te": -0.56, "Nb": -0.22, "Ge": -0.67}, "cells": [{"contact_face": "(110)", "contact_strains_percent": [1.2, 0.2], "area_angstrom2": 114.0, "formula": "Cd27Ge28Nb72Te53Zn24", "electron_barrier_eV": 0.66, "hole_barrier_eV": 0.81, "interface_energy_J_per_m2": 1.05, "k_mesh": [4, 2, 1], "largest_force_eV_per_angstrom": 0.09, "relaxation_settled": true, "thickest_mixed_layer_angstrom": 0.0, "contact_atoms": 100, "contact_atoms_over_3.6_angstrom_from_the_semiconductors": 69, "structure_from_the_learned_potential": {"lattice_angstrom": [[8.936, 0.0, 0.0], [0.0, 12.753, 0.0], [4.445, -1.29, 45.489]], "species": ["Nb", "Nb", "Nb", "Nb", "Nb", "Nb", "Nb", "Nb", "Nb", "Nb", "Nb", "Nb", "Nb", "Nb", "Nb", "Nb", "Nb", "Nb", "Ge", "Ge", "Ge", "Ge", "Ge", "Ge", "Te", "Cd", "Cd", "Cd", "Te", "Te", "Te", "Te", "Cd", "Te", "Zn", "Zn", "Te", "Te", "Zn", "Zn", "Te", "Cd", "Te", "Te", "Te", "Te", "Cd", "Cd", "Cd", "Zn", "Te", "Zn", "Te", "Zn", "Te", "Zn", "Te", "Te", "Cd", "Te", "Cd", "Te", "Cd", "Te", "Cd", "Zn", "Te", "Zn", "Te", "Zn", "Te", "Zn", "Te", "Te", "Cd", "Te", "Cd", "Te", "Cd", "Te", "Cd", "Zn", "Te", "Zn", "Te", "Zn", "Te", "Zn", "Te", "Te", "Cd", "Te", "Cd", "Te", "Cd", "Te", "Cd", "Zn", "Te", "Zn", "Te", "Zn", "Te", "Zn", "Te", "Te", "Cd", "Te", "Cd", "Te", "Cd", "Te", "Cd", "Zn", "Zn", "Zn", "Zn", "Te", "Te", "Te", "Te", "Te", "Te", "Cd", "Cd", "Cd", "Te", "Te", "Ge", "Ge", "Ge", "Ge", "Nb", "Nb", "Nb", "Nb", "Nb", "Nb", "Nb", "Nb", "Nb", "Nb", "Nb", "Nb", "Nb", "Nb", "Nb", "Nb", "Nb", "Nb", "Ge", "Ge", "Ge", "Ge", "Ge", "Ge", "Nb", "Nb", "Nb", "Nb", "Nb", "Nb", "Nb", "Nb", "Nb", "Nb", "Nb", "Nb", "Nb", "Nb", "Nb", "Nb", "Nb", "Nb", "Ge", "Ge", "Ge", "Ge", "Ge", "Ge", "Nb", "Nb", "Nb", "Nb", "Nb", "Nb", "Nb", "Nb", "Nb", "Nb", "Nb", "Nb", "Nb", "Nb", "Nb", "Nb", "Nb", "Nb", "Ge", "Ge", "Ge", "Ge", "Ge", "Ge"], "cartesian_positions_angstrom": [[6.668, 10.645, -19.597], [0.636, 6.386, -19.59], [3.452, 5.2, -19.568], [0.542, 9.486, -19.587], [6.452, 0.98, -19.412], [3.597, 2.137, -19.417], [3.621, 10.042, -18.636], [7.984, 3.67, -18.547], [0.541, 1.544, -18.54], [2.084, 12.18, -18.556], [6.512, 5.788, -18.451], [5.033, 7.906, -18.448], [2.13, 7.427, -17.701], [1.95, 4.104, -17.636], [8.03, 8.425, -17.635], [5.1, 3.174, -17.529], [8.167, 11.707, -17.441], [4.914, 12.656, -17.395], [5.93, 10.218, -17.2], [1.338, 9.961, -17.125], [4.074, 5.685, -17.09], [0.0, 5.833, -17.071], [2.795, 1.542, -16.944], [7.209, 1.464, -16.924], [6.318, 7.292, -15.842], [6.796, 2.916, -14.73], [2.259, 2.784, -14.646], [2.133, 9.774, -14.617], [4.375, 11.567, -14.538], [8.764, 11.476, -14.446], [0.093, 4.659, -14.419], [4.487, 4.568, -14.323], [6.53, 9.866, -13.989], [2.321, 7.847, -12.506], [0.132, 6.314, -12.321], [4.537, 6.316, -12.262], [6.624, 1.538, -12.262], [2.142, 1.444, -12.219], [4.408, 0.064, -12.209], [8.804, 0.07, -12.182], [6.775, 7.763, -12.162], [2.237, 9.512, -10.169], [0.017, 4.948, -10.037], [4.457, 11.261, -10.052], [0.005, 11.258, -10.039], [4.445, 4.93, -10.006], [6.705, 3.24, -10.021], [2.225, 3.202, -10.018], [6.707, 9.56, -9.956], [0.004, -0.013, -7.81], [6.692, 7.814, -7.775], [0.014, 6.392, -7.791], [6.704, 1.46, -7.832], [4.468, -0.013, -7.814], [2.225, 7.874, -7.861], [4.439, 6.394, -7.781], [2.234, 1.453, -7.818], [0.0, 11.288, -5.585], [6.702, 9.564, -5.585], [0.0, 4.912, -5.585], [6.702, 3.188, -5.585], [4.468, 11.288, -5.585], [2.234, 9.564, -5.585], [4.468, 4.912, -5.585], [2.234, 3.188, -5.585], [0.0, 0.0, -3.351], [6.702, 7.841, -3.351], [0.0, 6.376, -3.351], [6.702, 1.464, -3.351], [4.468, 0.0, -3.351], [2.234, 7.841, -3.351], [4.468, 6.376, -3.351], [2.234, 1.464, -3.351], [0.0, 11.288, -1.117], [6.702, 9.564, -1.117], [0.0, 4.912, -1.117], [6.702, 3.188, -1.117], [4.468, 11.288, -1.117], [2.234, 9.564, -1.117], [4.468, 4.912, -1.117], [2.234, 3.188, -1.117], [0.0, 0.0, 1.117], [6.702, 7.841, 1.117], [0.0, 6.376, 1.117], [6.702, 1.464, 1.117], [4.468, 0.0, 1.117], [2.234, 7.841, 1.117], [4.468, 6.376, 1.117], [2.234, 1.464, 1.117], [0.0, 11.288, 3.351], [6.702, 9.564, 3.351], [0.0, 4.912, 3.351], [6.702, 3.188, 3.351], [4.468, 11.288, 3.351], [2.234, 9.564, 3.351], [4.468, 4.912, 3.351], [2.234, 3.188, 3.351], [0.0, 0.0, 5.585], [6.702, 7.841, 5.585], [0.0, 6.376, 5.585], [6.702, 1.464, 5.585], [4.468, 0.0, 5.585], [2.234, 7.841, 5.585], [4.468, 6.376, 5.585], [2.234, 1.464, 5.585], [0.014, 11.281, 7.791], [6.672, 9.643, 7.778], [0.034, 4.76, 7.677], [6.719, 3.018, 7.961], [4.455, 11.371, 7.852], [2.282, 9.566, 7.86], [4.463, 4.754, 7.697], [2.23, 2.996, 7.961], [0.26, 6.646, 9.381], [4.391, 6.651, 9.408], [8.8, 0.136, 9.896], [4.486, 0.216, 10.055], [6.804, 7.653, 9.901], [2.142, 1.522, 10.36], [6.701, 1.666, 10.382], [2.317, 7.931, 10.264], [4.864, 11.118, 11.895], [0.057, 11.088, 11.983], [6.929, 9.124, 12.236], [0.609, 1.041, 13.068], [2.56, 10.276, 13.062], [8.757, 4.563, 14.141], [4.275, 4.496, 14.154], [7.149, 0.215, 14.568], [5.831, 8.8, 14.561], [1.215, 8.636, 14.59], [2.869, 0.314, 14.615], [4.938, 11.416, 14.852], [8.13, 10.458, 14.988], [5.1, 1.852, 15.116], [1.964, 2.809, 15.12], [7.927, 7.17, 15.147], [2.151, 6.218, 15.159], [7.993, 2.379, 16.01], [3.548, 8.766, 16.042], [0.533, 0.271, 16.101], [2.04, 10.898, 16.088], [5.029, 6.65, 16.072], [6.519, 4.513, 16.081], [0.614, 5.096, 16.917], [3.483, 3.94, 16.933], [6.437, 12.434, 17.003], [6.6, 9.357, 16.997], [3.604, 0.856, 17.035], [0.479, 8.192, 17.05], [8.744, 10.912, 17.866], [2.792, 6.638, 17.868], [5.802, 2.398, 17.859], [4.281, 10.878, 17.856], [7.228, 6.632, 17.875], [1.297, 2.395, 17.863], [2.034, 12.474, 18.738], [4.995, 8.233, 18.739], [8.001, 3.977, 18.725], [2.073, 9.312, 18.726], [5.03, 5.045, 18.727], [8.026, 0.813, 18.74], [7.997, 8.773, 19.679], [2.044, 4.512, 19.667], [5.03, 0.267, 19.683], [0.549, 6.628, 19.682], [3.539, 2.394, 19.683], [6.509, 10.895, 19.685], [0.556, 11.425, 20.601], [3.528, 7.161, 20.582], [6.511, 2.914, 20.59], [3.533, 10.369, 20.594], [6.513, 6.105, 20.587], [0.56, 1.863, 20.592], [5.769, 8.764, 21.481], [8.748, 4.513, 21.497], [2.789, 0.269, 21.503], [1.296, 8.768, 21.485], [4.27, 4.503, 21.492], [7.261, 0.268, 21.502], [8.008, 10.368, 22.393], [2.046, 6.113, 22.405], [5.026, 1.861, 22.397], [8.006, 7.162, 22.391], [2.041, 2.912, 22.407], [5.022, 11.422, 22.387], [5.017, 6.637, 23.28], [8.01, 2.381, 23.319], [2.038, 10.9, 23.312], [6.509, 4.498, 23.298], [0.554, 0.257, 23.342], [3.539, 8.776, 23.284], [6.559, 9.321, 24.224], [0.587, 5.043, 24.266], [3.525, 0.803, 24.26], [0.552, 8.213, 24.241], [3.487, 3.967, 24.258], [6.503, 12.474, 24.257], [2.753, 6.625, 25.156], [5.722, 2.355, 25.114], [8.766, 10.902, 25.156], [7.291, 6.634, 25.086], [1.286, 2.374, 25.167], [4.308, 10.933, 25.123]]}, "structure_relaxed_in_r2scan": {"lattice_angstrom": [[8.936, 0.0, 0.0], [0.0, 12.753, 0.0], [4.472, -1.221, 45.469]], "species": ["Nb", "Nb", "Nb", "Nb", "Nb", "Nb", "Nb", "Nb", "Nb", "Nb", "Nb", "Nb", "Nb", "Nb", "Nb", "Nb", "Nb", "Nb", "Ge", "Ge", "Ge", "Ge", "Ge", "Ge", "Te", "Cd", "Cd", "Cd", "Te", "Te", "Te", "Te", "Cd", "Te", "Zn", "Zn", "Te", "Te", "Zn", "Zn", "Te", "Cd", "Te", "Te", "Te", "Te", "Cd", "Cd", "Cd", "Zn", "Te", "Zn", "Te", "Zn", "Te", "Zn", "Te", "Te", "Cd", "Te", "Cd", "Te", "Cd", "Te", "Cd", "Zn", "Te", "Zn", "Te", "Zn", "Te", "Zn", "Te", "Te", "Cd", "Te", "Cd", "Te", "Cd", "Te", "Cd", "Zn", "Te", "Zn", "Te", "Zn", "Te", "Zn", "Te", "Te", "Cd", "Te", "Cd", "Te", "Cd", "Te", "Cd", "Zn", "Te", "Zn", "Te", "Zn", "Te", "Zn", "Te", "Te", "Cd", "Te", "Cd", "Te", "Cd", "Te", "Cd", "Zn", "Zn", "Zn", "Zn", "Te", "Te", "Te", "Te", "Te", "Te", "Cd", "Cd", "Cd", "Te", "Te", "Ge", "Ge", "Ge", "Ge", "Nb", "Nb", "Nb", "Nb", "Nb", "Nb", "Nb", "Nb", "Nb", "Nb", "Nb", "Nb", "Nb", "Nb", "Nb", "Nb", "Nb", "Nb", "Ge", "Ge", "Ge", "Ge", "Ge", "Ge", "Nb", "Nb", "Nb", "Nb", "Nb", "Nb", "Nb", "Nb", "Nb", "Nb", "Nb", "Nb", "Nb", "Nb", "Nb", "Nb", "Nb", "Nb", "Ge", "Ge", "Ge", "Ge", "Ge", "Ge", "Nb", "Nb", "Nb", "Nb", "Nb", "Nb", "Nb", "Nb", "Nb", "Nb", "Nb", "Nb", "Nb", "Nb", "Nb", "Nb", "Nb", "Nb", "Ge", "Ge", "Ge", "Ge", "Ge", "Ge"], "cartesian_positions_angstrom": [[6.594, 10.599, -19.529], [0.596, 6.33, -19.507], [3.439, 5.128, -19.48], [0.464, 9.417, -19.541], [6.389, 0.919, -19.433], [3.581, 2.084, -19.422], [3.548, 10.009, -18.593], [7.969, 3.605, -18.562], [0.502, 1.48, -18.56], [2.032, 12.124, -18.561], [6.481, 5.686, -18.491], [4.96, 7.862, -18.451], [2.114, 7.433, -17.653], [1.862, 3.971, -17.638], [7.982, 8.417, -17.585], [5.119, 3.128, -17.546], [8.189, 11.659, -17.454], [4.822, 12.567, -17.434], [5.889, 10.146, -17.097], [1.269, 9.903, -17.08], [3.959, 5.623, -16.956], [-0.029, 5.814, -16.99], [2.806, 1.494, -16.944], [7.14, 1.328, -16.942], [6.265, 7.092, -15.959], [6.753, 2.894, -14.8], [2.17, 2.754, -14.673], [2.26, 9.74, -14.56], [4.455, 11.546, -14.481], [8.954, 11.535, -14.44], [0.039, 4.674, -14.422], [4.423, 4.552, -14.37], [6.73, 9.903, -14.242], [2.341, 7.824, -12.468], [0.118, 6.35, -12.311], [4.585, 6.349, -12.302], [6.642, 1.548, -12.274], [2.173, 1.463, -12.195], [4.437, 0.06, -12.181], [8.83, 0.085, -12.161], [6.801, 7.834, -12.304], [2.254, 9.526, -10.169], [0.022, 4.964, -10.036], [4.479, 11.261, -10.027], [0.013, 11.256, -10.029], [4.481, 4.962, -10.033], [6.716, 3.251, -10.048], [2.246, 3.248, -10.037], [6.715, 9.544, -10.033], [0.015, -0.003, -7.816], [6.704, 7.838, -7.802], [0.018, 6.403, -7.794], [6.716, 1.475, -7.84], [4.478, 0.004, -7.813], [2.236, 7.877, -7.855], [4.457, 6.407, -7.792], [2.245, 1.475, -7.83], [0.0, 11.288, -5.585], [6.702, 9.564, -5.585], [0.0, 4.912, -5.585], [6.702, 3.188, -5.585], [4.468, 11.288, -5.585], [2.234, 9.564, -5.585], [4.468, 4.912, -5.585], [2.234, 3.188, -5.585], [0.0, 0.0, -3.351], [6.702, 7.841, -3.351], [0.0, 6.376, -3.351], [6.702, 1.464, -3.351], [4.468, 0.0, -3.351], [2.234, 7.841, -3.351], [4.468, 6.376, -3.351], [2.234, 1.464, -3.351], [0.0, 11.288, -1.117], [6.702, 9.564, -1.117], [0.0, 4.912, -1.117], [6.702, 3.188, -1.117], [4.468, 11.288, -1.117], [2.234, 9.564, -1.117], [4.468, 4.912, -1.117], [2.234, 3.188, -1.117], [0.0, 0.0, 1.117], [6.702, 7.841, 1.117], [0.0, 6.376, 1.117], [6.702, 1.464, 1.117], [4.468, 0.0, 1.117], [2.234, 7.841, 1.117], [4.468, 6.376, 1.117], [2.234, 1.464, 1.117], [0.0, 11.288, 3.351], [6.702, 9.564, 3.351], [0.0, 4.912, 3.351], [6.702, 3.188, 3.351], [4.468, 11.288, 3.351], [2.234, 9.564, 3.351], [4.468, 4.912, 3.351], [2.234, 3.188, 3.351], [0.0, 0.0, 5.585], [6.702, 7.841, 5.585], [0.0, 6.376, 5.585], [6.702, 1.464, 5.585], [4.468, 0.0, 5.585], [2.234, 7.841, 5.585], [4.468, 6.376, 5.585], [2.234, 1.464, 5.585], [0.027, 11.268, 7.769], [6.687, 9.607, 7.84], [0.061, 4.743, 7.658], [6.737, 3.025, 7.963], [4.472, 11.348, 7.846], [2.291, 9.547, 7.905], [4.49, 4.759, 7.687], [2.271, 2.988, 7.977], [0.262, 6.618, 9.376], [4.426, 6.637, 9.424], [8.877, 0.177, 9.848], [4.503, 0.202, 10.073], [6.83, 7.625, 9.979], [2.195, 1.551, 10.368], [6.741, 1.643, 10.351], [2.33, 7.867, 10.265], [4.896, 11.085, 11.904], [0.177, 11.066, 11.858], [7.025, 9.19, 12.299], [0.469, 0.849, 13.217], [2.588, 10.34, 13.176], [8.737, 4.579, 14.203], [4.238, 4.499, 14.206], [7.052, 0.201, 14.594], [5.816, 8.826, 14.625], [1.135, 8.584, 14.559], [2.914, 0.383, 14.536], [4.858, 11.389, 14.921], [8.154, 10.486, 15.036], [5.104, 1.917, 15.166], [1.888, 2.787, 15.135], [7.846, 7.158, 15.159], [2.158, 6.239, 15.181], [7.962, 2.374, 16.085], [3.48, 8.778, 16.072], [0.535, 0.275, 16.189], [2.016, 10.919, 16.117], [4.966, 6.686, 16.12], [6.483, 4.526, 16.17], [0.576, 5.128, 16.963], [3.437, 3.943, 16.959], [6.407, 12.433, 17.066], [6.598, 9.39, 17.034], [3.578, 0.867, 17.041], [0.433, 8.215, 17.047], [8.728, 10.923, 17.922], [2.742, 6.654, 17.914], [5.753, 2.402, 17.919], [4.253, 10.896, 17.893], [7.202, 6.659, 17.927], [1.277, 2.421, 17.912], [2.029, 12.479, 18.787], [4.955, 8.25, 18.752], [7.959, 4.003, 18.746], [2.04, 9.34, 18.768], [4.984, 5.066, 18.759], [8.004, 0.828, 18.772], [7.962, 8.782, 19.702], [2.004, 4.529, 19.683], [5.024, 0.278, 19.706], [0.514, 6.651, 19.706], [3.517, 2.399, 19.706], [6.485, 10.907, 19.73], [0.545, 11.448, 20.642], [3.515, 7.175, 20.615], [6.496, 2.936, 20.628], [3.503, 10.37, 20.618], [6.475, 6.109, 20.624], [0.54, 1.868, 20.633], [5.734, 8.766, 21.5], [8.711, 4.529, 21.512], [2.778, 0.283, 21.524], [1.272, 8.776, 21.509], [4.246, 4.521, 21.503], [7.245, 0.288, 21.527], [7.959, 10.364, 22.392], [2.001, 6.112, 22.396], [4.997, 1.88, 22.397], [7.982, 7.177, 22.405], [2.019, 2.952, 22.399], [5.006, 11.443, 22.396], [4.999, 6.65, 23.29], [7.991, 2.4, 23.32], [2.024, 10.894, 23.306], [6.475, 4.528, 23.318], [0.544, 0.267, 23.339], [3.498, 8.798, 23.298], [6.533, 9.337, 24.236], [0.532, 5.058, 24.274], [3.532, 0.8, 24.268], [0.514, 8.232, 24.249], [3.504, 3.968, 24.256], [6.491, 12.482, 24.255], [2.738, 6.639, 25.132], [5.739, 2.376, 25.092], [8.745, 10.905, 25.128], [7.251, 6.641, 25.094], [1.286, 2.382, 25.121], [4.27, 10.919, 25.112]]}}], "notes_on_the_results": {"notes": ["the search could add or remove atoms at the chemical potentials given, as if from a reservoir, and the interface energy includes what that gained; had the two crystals been their only source, with pure elements left over or the alloy's proportions shifted, the same cells would give 1.31 J/m², or less if those elements reacted in turn"]}, "run_times": ["structure search with the learned potential PET-MAD (204 atoms): 1,024 s on 16 vCPUs (AMD EPYC).", "r²SCAN relaxation of a contact's cell in our DFT code (204 atoms): 718 s on 32 vCPUs (AMD EPYC).", "r²SCAN single point of a contact's cell in our DFT code (204 atoms): 266 s on 60 vCPUs (AMD EPYC).", "r²SCAN single point of the bulk semiconductor in our DFT code (4 atoms): 4 s on 16 vCPUs (AMD EPYC).", "r²SCAN single points of the bulk references in our DFT code, 3 runs (1 to 8 atoms): 5 to 10 s each on 8 vCPUs (AMD EPYC, Intel Xeon).", "r²SCAN single points of the bulk references in our DFT code, 4 runs (2 to 3 atoms): 3 to 6 s each on 16 vCPUs (AMD EPYC)."]}